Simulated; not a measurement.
{"formula": "Na2RuO3", "space_group": "C2/c", "property": "orbital make-up of the electronic states", "method": {"name": "r²SCAN, with Löwdin's projections of the states", "program": "our DFT code", "known_error": "In our tests on 61 crystals, our DFT code and VASP agreed within 0.05 eV on a centre and 1 point on a share nine times in ten, but another choice of orbitals often changes a share by 10 to 60% of itself, and typically moves a centre by 0.1 eV, or by 0.3 for an early metal's d and 0.7 for a metal's p."}, "notes": ["Our DFT code projects the states on free atoms' orbitals, made orthogonal by Löwdin's method, and our own script averages over energy, so counts and shares are approximate.", "A shell's centre is the mean energy of the middle 80% of its filled states, over all its element's atoms, and its marks are the means around their 10% and 90% points. Its count includes its share of the bonds, so a formally empty shell has one too.", "What a shell has below the lowest energy that is counted, as in the 2s bands of N, O and F, is left out, so its count can be short.", "Energies are from the valence-band top, and states are counted down to −12 eV. A shell may have gaps between its marks, so its centre is a mean and needn't be a level. Weight in a distant band can pull a mark far out, and the centre too.", "The shares of the highest filled and the lowest empty state are means over any states that are degenerate with them. Those within 0.3 eV can differ, since a flatter band nearby can outweigh that state.", "The rest of the states lies in shells that aren't named, such as most elements' outer s, or in no orbital, as between the atoms. Most metals' empty p shells aren't projected on, so their neighbours' counts and shares take in part of that weight.", "The remaining notes are on the crystal's structure and ground state.", "r²SCAN can choose the wrong magnetic order, or give one to a crystal that really has none."], "caution": "The crystal's structure or ground state is in some doubt; see the notes after the results.", "structure": {"cell": {"a": 5.424, "b": 9.311, "c": 10.711, "beta": 99.79}, "sites": [["Na", "4c", 0.25, 0.25, 0], ["Na", "4e", 0, 0.5854, 0.25], ["Na", "8f", 0.2386, 0.4201, 0.5012], ["Ru", "4e", 0, 0.2525, 0.25], ["Ru", "4e", 0, 0.9173, 0.25], ["O", "8f", 0.0979, 0.0852, 0.1473], ["O", "8f", 0.1438, 0.4004, 0.146], ["O", "8f", 0.1446, 0.2295, 0.6466]], "relaxed_in": "r²SCAN", "starting_structure": "a measured one from the Crystallography Open Database"}, "values": {"filled_shells": {"Ru 4d": {"electrons_per_atom": 6.0, "centre_eV": -3.56, "lower_mark_eV": -6.5, "upper_mark_eV": -0.4}, "O 2p": {"electrons_per_atom": 5.0, "centre_eV": -4.1, "lower_mark_eV": -6.2, "upper_mark_eV": -2.0}}, "shares_within_0.3_eV_of_the_valence_band_top_percent": {"Ru 4d": 73, "O 2p": 24, "the rest": 2}, "shares_within_0.3_eV_of_the_conduction_band_bottom_percent": {"Ru 4d": 69, "O 2p": 27, "the rest": 4}, "shares_of_the_highest_filled_state_percent": {"Ru 4d": 74, "O 2p": 24, "the rest": 2}, "shares_of_the_lowest_empty_state_percent": {"Ru 4d": 73, "O 2p": 25, "the rest": 2}}, "ground_state": {"method": "r²SCAN", "program": "our DFT code", "energy_above_hull_meV_per_atom": 0, "magnetic_order": "antiferromagnetic"}, "notes_on_the_results": {"notes": ["The remaining notes are on the crystal's structure and ground state.", "In its magnetic order, a distortion strains the crystal by up to 0.8% and shifts atoms by up to 0.05 Å, which is averaged out in the structure that is given.", "Without a U, the gap in r²SCAN of a compound with moments on an open d shell can be several times too narrow.", "The ground state leaves out spin–orbit coupling, which is strong on Ru, and can change or remove the moments, and with them the order and any gap."]}, "run_times": {"this_property": ["Our DFT code, r²SCAN single point with density of states (48 atoms, 72 k-points, 396-point k-mesh for the density of states, spin-polarised): 7.6 min on 16 vCPUs (AMD EPYC)."]}}